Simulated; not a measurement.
{"material": "amorphous SiO₂/largely crystalline HfO₂ with an oxide layer of 50% Be and 50% In", "family": "dipole layers between amorphous silica and largely crystalline hafnia", "design": {"dopant": "Be", "codopant": "In", "share": 50}, "added_cations_1e14_per_cm2": {"Be": 3.63, "In": 3.63}, "method": "Learned potentials made this structure. NEP89 quenched the two films, and PET-MAD relaxed them, and then, with every mass set to 25 u, melted the middle of the stack at 5000 K, held it at 3200 K for 4.5 ps, cooled it to 1400 K in 9 ps and then to 100 K, and relaxed it. r²SCAN at 500 eV (PAW, Γ point, dipole correction) then relaxed it for up to 12 steps, towards 0.12 eV/Å. Atoms tagged 0 stayed where the potentials put them, and those tagged 2 moved as one body. The undoped stacks' and crystalline oxides' values were calculated beforehand in the DFT code, with the same PAW files. A threshold shift is the vacuum step of a blank, which is the same stack with a layer of HfO₂, less this stack's.", "check_against_measurements": "This method missed its check: for six elements, differences between mean shifts were 0.32 V off, where 0.25 was allowed and predicting no change gives 0.44. That supports a large change's direction, and not its size. The other quantities are unchecked. No measured shift was compared for Be. No measured shift was compared for In.", "limits": "There is no silicon channel, gate metal or fixed charge, and the layer was put at the interface by hand. The potentials have no explicit long-range electrostatics. PET-MAD's energies favour large dipoles more than r²SCAN's do, so it probably exaggerates differences between layers. The slab's free faces can set its gap. The melt's height is fixed by an assumed volume for each oxide, which the added thickness mostly repeats.", "note": "This is one small glass. Its step scatters from glass to glass by 0.6 to 1.2 V, depending on the layer, so only the mean of many is a prediction. A state's shares are as the DFT code divides it among the atoms, and another division would give other shares.", "zero_of_the_shifts": "The blank only adds HfO₂ to HfO₂, which should shift nothing, yet its vacuum step lies 0.26 ± 0.05 V from that of the stack with no layer, for an unknown cause. So the zero of these shifts is unsure by about that much, and those from the blank were mostly more negative than the measured ones. This layer's mean shift is negative from the blank and positive from the stack with no layer, so the calculation doesn't show which way it moves a threshold.", "threshold_shift_of_all_cells_V": {"mean": -0.078, "standard_error": 0.077, "cells": 125, "mean_from_the_stack_with_no_layer": 0.182}, "r2SCAN": {"vacuum_step_hafnia_less_silica_eV": -1.522, "slab_gap_eV": 3.453, "highest_filled_state_shares": {"O": 0.95, "Si": 0.01, "Hf": 0.03, "In": 0.0, "Be": 0.01}, "lowest_empty_state_shares": {"O": 0.55, "Si": 0.06, "Hf": 0.1, "In": 0.29, "Be": 0.0}, "threshold_shift_V": -0.153, "largest_force_left_eV_per_angstrom": 3.278, "dopants": {"Be": {"effective_coordination_number": 3.64, "oxygen_bond_angstrom": 1.612, "share_of_its_oxygens_on_Si": 0.08, "share_of_its_oxygens_on_Hf": 0.92}, "In": {"effective_coordination_number": 4.69, "oxygen_bond_angstrom": 2.136, "share_of_its_oxygens_on_Si": 0.29, "share_of_its_oxygens_on_Hf": 0.76}}, "Si_O_Si_bridges": 43, "oxygens_on_one_Si": 10, "O_O_bonds": 0}, "structure_from_the_learned_potentials": {"cell_angstrom": [10.5, 10.5, 29.0], "elements": "O O O Si O O O Si Si Si O O O O Si O O O O O O O O O O Si Si O O O Si Si O Si O O Si O O O Si Si Si O Si O O Si O O O O O O O O Si O Si O O Si Si O Si O Si Si O Si O O O Hf O O Hf O O Hf O O O Hf O O Hf Hf Hf O O Hf Hf O O O Hf Hf O O O O O O O Hf O Hf Hf Hf O O O O O O O Hf O O Hf O O Hf O Hf O O O Hf Hf O Hf O O O O O O O O Hf Hf O In O O In In O O Be Be O Be O O Be In O O O", "tags": "100111011010110110000010100110101110001000001010011100100010110000110111221221111112122221112211212222122111121212221111221121111111212112222121111111111111111111", "positions_angstrom": [[6.436, 1.442, 11.873], [8.244, 7.063, 5.47], [1.873, 1.411, 7.289], [3.67, 5.554, 11.272], [5.413, 2.466, 15.998], [2.582, 6.422, 10.436], [1.326, 9.439, 7.558], [6.859, 5.726, 11.206], [9.901, 2.627, 9.947], [7.905, 9.722, 8.765], [8.641, 1.943, 13.766], [9.821, 8.393, 6.748], [7.837, 6.766, 11.933], [2.659, 0.939, 11.956], [4.308, 3.884, 6.678], [3.152, 3.227, 14.902], [5.657, 3.222, 10.397], [9.495, 9.501, 9.095], [7.973, 9.884, 5.555], [5.726, 4.216, 5.955], [7.394, 2.097, 5.822], [3.8, 10.243, 7.783], [0.059, 0.677, 12.475], [7.485, 3.846, 7.872], [7.303, 5.743, 9.64], [7.238, 3.66, 6.259], [0.405, 1.994, 7.038], [0.846, 2.441, 10.648], [7.112, 4.296, 12.057], [1.698, 5.361, 8.025], [4.52, 2.399, 14.595], [2.68, 9.256, 8.406], [3.332, 4.064, 10.681], [3.136, 9.948, 11.499], [8.854, 1.799, 10.938], [7.784, 0.582, 7.884], [1.443, 4.853, 6.494], [3.001, 4.612, 5.984], [5.146, 3.092, 13.258], [8.394, 4.509, 5.48], [8.338, 4.94, 8.729], [3.43, 1.327, 7.679], [1.965, 6.646, 8.964], [0.536, 7.417, 9.021], [6.397, 10.388, 11.503], [4.382, 4.26, 8.282], [9.347, 4.15, 9.77], [0.031, 8.687, 8.151], [7.431, 8.528, 7.727], [2.66, 9.704, 9.97], [3.332, 5.489, 12.821], [4.834, 9.85, 11.682], [0.649, 3.451, 6.402], [0.347, 5.81, 5.691], [6.957, 9.855, 10.081], [4.195, 2.248, 6.591], [9.213, 5.822, 6.006], [9.158, 5.789, 7.633], [6.096, 3.018, 11.944], [9.852, 1.128, 6.158], [4.18, 8.94, 17.058], [1.252, 1.755, 12.072], [8.248, 0.815, 6.331], [3.086, 7.684, 8.346], [8.273, 8.459, 6.311], [10.147, 2.132, 8.434], [1.286, 7.897, 13.226], [4.275, 3.351, 9.604], [3.798, 1.894, 9.151], [8.977, 1.109, 12.449], [2.185, 8.882, 12.295], [5.237, 6.016, 11.146], [9.236, 1.212, 21.254], [5.312, 10.048, 21.955], [9.336, 9.467, 16.058], [4.038, 2.906, 23.153], [5.511, 6.369, 21.642], [0.081, 6.952, 16.401], [9.546, 8.148, 20.809], [4.237, 4.636, 19.05], [0.566, 6.102, 19.468], [8.081, 4.459, 18.527], [8.376, 1.956, 17.086], [2.932, 7.931, 22.899], [7.509, 4.222, 15.824], [1.144, 4.582, 21.46], [5.405, 2.835, 21.612], [7.865, 1.169, 22.79], [0.474, 6.578, 21.442], [7.874, 10.154, 12.51], [5.667, 4.936, 17.541], [8.082, 0.009, 17.252], [2.691, 4.584, 22.762], [3.492, 9.886, 23.348], [9.147, 4.193, 20.984], [6.748, 7.308, 17.176], [0.073, 2.78, 21.719], [2.018, 3.127, 16.654], [6.111, 8.317, 22.444], [6.96, 6.156, 23.14], [3.898, 4.489, 21.117], [6.426, 4.554, 21.235], [5.107, 6.503, 19.506], [8.826, 9.69, 22.753], [1.237, 8.526, 21.99], [0.612, 7.741, 18.205], [0.322, 2.637, 19.614], [3.126, 7.306, 16.13], [7.239, 6.308, 18.768], [8.086, 7.79, 22.314], [0.049, 4.208, 17.038], [9.234, 2.838, 23.272], [4.334, 0.786, 14.582], [1.56, 2.914, 23.324], [1.662, 6.34, 23.203], [1.216, 0.923, 21.784], [3.116, 1.285, 17.2], [4.816, 0.325, 16.495], [7.75, 9.779, 19.115], [7.301, 7.049, 20.63], [10.323, 10.019, 21.191], [3.965, 7.959, 21.241], [5.268, 9.666, 19.828], [6.666, 3.102, 17.541], [6.249, 0.226, 23.53], [1.817, 4.762, 13.789], [5.426, 3.076, 19.306], [2.617, 3.918, 18.316], [4.66, 6.435, 15.328], [3.923, 8.34, 19.114], [10.073, 4.289, 19.047], [10.235, 9.708, 18.945], [7.998, 4.482, 22.638], [2.13, 9.142, 19.168], [6.529, 1.107, 21.226], [1.371, 8.933, 16.565], [2.74, 6.857, 18.068], [6.759, 2.921, 23.12], [9.39, 6.215, 22.65], [3.915, 1.109, 21.276], [4.116, 6.197, 23.161], [6.492, 5.998, 15.768], [2.791, 1.305, 22.923], [0.589, 1.743, 16.388], [1.367, 0.205, 17.676], [1.277, 2.99, 13.1], [1.955, 5.205, 15.764], [8.044, 9.132, 14.44], [9.304, 3.027, 15.48], [0.777, 6.417, 12.659], [6.73, 10.108, 15.787], [6.408, 0.074, 19.37], [0.335, 5.46, 16.044], [2.276, 7.553, 14.417], [8.869, 8.688, 19.328], [9.0, 7.386, 18.498], [6.203, 0.902, 17.99], [0.074, 8.461, 15.671], [9.236, 6.29, 13.342], [10.37, 8.394, 13.951], [10.201, 4.848, 14.548], [7.749, 7.106, 14.588]]}, "structure_after_r2SCAN": {"cell_angstrom": [10.5, 10.5, 29.0], "elements": "O O O Si O O O Si Si Si O O O O Si O O O O O O O O O O Si Si O O O Si Si O Si O O Si O O O Si Si Si O Si O O Si O O O O O O O O Si O Si O O Si Si O Si O Si Si O Si O O O Hf O O Hf O O Hf O O O Hf O O Hf Hf Hf O O Hf Hf O O O Hf Hf O O O O O O O Hf O Hf Hf Hf O O O O O O O Hf O O Hf O O Hf O Hf O O O Hf Hf O Hf O O O O O O O O Hf Hf O In O O In In O O Be Be O Be O O Be In O O O", "tags": "100111011010110110000010100110101110001000001010011100100010110000110111221221111112122221112211212222122111121212221111221121111111212112222121111111111111111111", "positions_angstrom": [[6.394, 1.557, 11.79], [8.244, 7.063, 5.47], [1.873, 1.411, 7.289], [3.664, 5.571, 11.244], [5.354, 2.753, 15.947], [2.577, 6.416, 10.413], [1.326, 9.439, 7.558], [6.822, 5.83, 11.07], [9.884, 2.655, 9.93], [7.905, 9.722, 8.765], [8.477, 2.15, 13.648], [9.821, 8.393, 6.748], [7.77, 6.948, 11.7], [2.598, 1.033, 11.963], [4.308, 3.884, 6.678], [3.148, 3.524, 14.844], [5.692, 3.328, 10.339], [9.495, 9.501, 9.095], [7.973, 9.884, 5.555], [5.726, 4.216, 5.955], [7.394, 2.097, 5.822], [3.8, 10.243, 7.783], [0.019, 0.858, 12.563], [7.485, 3.846, 7.872], [7.237, 5.785, 9.511], [7.238, 3.66, 6.259], [0.405, 1.994, 7.038], [0.808, 2.509, 10.65], [7.153, 4.437, 11.956], [1.698, 5.361, 8.025], [4.488, 2.672, 14.532], [2.68, 9.256, 8.406], [3.344, 4.062, 10.697], [3.108, 10.057, 11.488], [8.834, 1.803, 10.879], [7.784, 0.582, 7.884], [1.443, 4.853, 6.494], [3.001, 4.612, 5.984], [5.2, 3.298, 13.206], [8.394, 4.509, 5.48], [8.338, 4.94, 8.729], [3.43, 1.327, 7.679], [1.965, 6.646, 8.964], [0.536, 7.417, 9.021], [6.377, 10.501, 11.459], [4.382, 4.26, 8.282], [9.322, 4.174, 9.772], [0.031, 8.687, 8.151], [7.431, 8.528, 7.727], [2.637, 9.747, 9.965], [3.347, 5.618, 12.785], [4.812, 9.973, 11.658], [0.649, 3.451, 6.402], [0.347, 5.81, 5.691], [6.949, 9.906, 10.067], [4.195, 2.248, 6.591], [9.213, 5.822, 6.006], [9.158, 5.789, 7.633], [6.135, 3.147, 11.891], [9.852, 1.128, 6.158], [3.986, 9.308, 16.933], [1.222, 1.916, 12.11], [8.248, 0.815, 6.331], [3.086, 7.684, 8.346], [8.273, 8.459, 6.311], [10.147, 2.132, 8.434], [1.187, 7.962, 13.054], [4.277, 3.36, 9.604], [3.798, 1.894, 9.151], [8.926, 1.221, 12.423], [2.235, 8.96, 12.326], [5.205, 6.07, 11.05], [9.042, 1.793, 21.056], [5.118, 10.63, 21.757], [9.276, 9.724, 15.832], [3.844, 3.487, 22.954], [5.317, 6.95, 21.444], [-0.218, 7.208, 16.27], [9.447, 8.717, 20.584], [3.952, 5.151, 18.809], [0.335, 6.696, 19.246], [7.907, 4.833, 18.383], [8.313, 2.234, 16.983], [2.737, 8.513, 22.701], [7.367, 4.48, 15.682], [0.95, 5.163, 21.261], [5.211, 3.417, 21.414], [7.671, 1.75, 22.592], [0.28, 7.159, 21.244], [7.818, 10.298, 12.489], [5.492, 5.296, 17.372], [8.199, 0.3, 17.337], [2.497, 5.166, 22.564], [3.298, 10.468, 23.149], [8.964, 4.8, 20.812], [6.642, 7.53, 16.872], [-0.121, 3.361, 21.521], [1.893, 3.427, 16.512], [5.917, 8.899, 22.246], [6.766, 6.738, 22.942], [3.704, 5.07, 20.918], [6.232, 5.136, 21.037], [5.02, 6.987, 19.371], [8.631, 10.271, 22.554], [1.043, 9.108, 21.791], [0.022, 8.296, 17.964], [0.116, 3.163, 19.473], [2.962, 7.643, 16.032], [6.904, 6.591, 18.535], [7.892, 8.372, 22.116], [-0.186, 4.487, 16.893], [9.04, 3.42, 23.074], [4.347, 1.05, 14.549], [1.366, 3.496, 23.126], [1.468, 6.922, 23.005], [1.021, 1.504, 21.586], [3.011, 1.562, 17.042], [4.831, 0.656, 16.476], [7.634, 10.246, 19.292], [7.209, 7.744, 20.335], [10.129, 10.6, 20.993], [3.771, 8.54, 21.043], [5.025, 10.15, 19.626], [6.57, 3.435, 17.467], [6.055, 0.807, 23.332], [1.748, 5.062, 13.733], [5.235, 3.609, 19.185], [2.414, 4.16, 18.233], [4.522, 6.912, 15.136], [3.683, 8.722, 18.948], [9.918, 4.784, 18.838], [10.004, 10.366, 18.213], [7.804, 5.064, 22.439], [1.763, 9.239, 18.935], [6.334, 1.689, 21.028], [1.295, 9.106, 16.221], [3.057, 6.927, 17.897], [6.565, 3.503, 22.922], [9.196, 6.796, 22.452], [3.721, 1.691, 21.078], [3.922, 6.778, 22.963], [6.313, 6.209, 15.492], [2.597, 1.886, 22.725], [0.49, 2.078, 15.982], [1.242, 0.479, 17.176], [1.274, 3.207, 13.06], [1.774, 5.38, 15.724], [7.785, 9.347, 14.471], [9.172, 3.292, 15.324], [0.66, 6.576, 12.337], [6.701, 10.378, 15.908], [6.24, 0.565, 19.303], [0.143, 5.724, 15.902], [1.984, 7.332, 14.281], [8.082, 8.701, 19.603], [8.612, 7.89, 18.331], [6.179, 1.368, 17.974], [-0.053, 8.652, 15.369], [9.15, 6.543, 13.138], [10.279, 8.514, 13.751], [10.092, 5.146, 14.396], [7.541, 7.314, 14.306]]}, "run_times": ["melt and quench of 2 cells with the learned potential PET-MAD, 64 runs (162 atoms): 2,107 to 5,176 s each on 4 vCPUs (AMD EPYC, Intel Xeon).", "r²SCAN relaxation, 128 runs (162 atoms): 114 to 849 s each on 16 vCPUs (AMD EPYC, Intel Xeon).", "HSE06 single point, 4 runs (162 atoms): 663 to 802 s each on 16 vCPUs (Intel Xeon)."]}